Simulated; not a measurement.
{"film": "amorphous Ga–Zn oxide (Ga:Zn = 2:1)", "defect": "an oxygen vacancy", "method": "Plane-wave PAW DFT in VASP 6.6.1, with the potentials In_d, Ga_d_GW, Zn, O and H, at 450 eV, in a periodic amorphous cell of about 72 metal atoms, made self-consistent at the one k-point (¼, ¼, ¼). Each run begins with a rough one in PBEsol, which in a charged cell gives a BRMIX warning, as it starts from neutral atoms. Every run is a single point at a structure that r²SCAN relaxed in our DFT code, in a cell that a learned potential had quenched. A defect's structure is a minimum from a search about one site. It needn't be the lowest there, nor its charge the stable one. The cell has one defect for about 100 O, and a uniform background cancels any charge. Its O are matched to the perfect film's by the least movement, which also names any vacant site, and a distance from the defect is from the nearest of that site and its H. r²SCAN and LAK are meta-GGAs, and HSE06 is a screened hybrid. A shift is a core electron's binding energy, as XPS sees it, less its element's mean in the perfect cell. An initial-state shift has no hole, and is that of the depth of r²SCAN's 1s level, for the metals too. A shift with the hole comes from the cost in total energy of taking an electron from one atom's O 1s, In 3d, Ga 2p or Zn 2p shell and out of the cell, while the valence electrons relax, without spin, and the atoms and the other core electrons are held. That cost less the 1s level's depth is set against its mean over eight O, or two atoms of that metal, drawn at random from the perfect cell, and the difference is added to the initial-state shift. A defect's cell is aligned with the perfect one on the levels of the half of the atoms that lie furthest from the defect. The atoms described are any hydroxyl's O, the nearest metal to any H on metal and, where electrons are trapped, the nearby metal or pair of metals whose spheres gain most s electrons in r²SCAN. Beside an H, those must also match the metals that hold the electrons in our DFT code. If that leaves no O or no metal, the most changed one is added, which is that within 4 Å whose 1s level the defect moves most, up or down. In, Ga and Zn count as bonded to O within 2.65, 2.35 and 2.5 Å, and to H within 2.45, 2.2 and 2.25, and H to O within 1.3.", "film's_making": "The film is modelled by 8 cubic, periodic and stoichiometric cells of 168 atoms, with no surface and no hydrogen of their own. A learned potential cooled each from a melt, at 10 K/ps from 1,900 to 700 K, at no pressure. r²SCAN relaxed the cells to zero pressure, though a cube keeps a shear stress of about 1 GPa, and aged them: it put a vacancy (neutral, and +2) or a proton at each O, or a hydride beside each metal atom, relaxed, undid that and relaxed again, and kept any form that was over 0.04 eV lower with no O–O or metal–metal bond. A wider search can still find lower ones. A sputtered or ALD film isn't made so, and its structure may differ.", "known_errors": "An initial-state shift can have the wrong sign beside a defect: in our first 450 or so defects, r²SCAN's hole added 0.4 to 1.0 eV at a hydroxyl, and took 0.3 to 1.0 eV from a metal with trapped electrons, 0.2 ± 0.1 from a hydride's metal and 0.1 ± 0.2 from an O beside a vacancy. Beside a charged defect that was alone, with no free carriers, the shifts would be roughly 0.2 eV higher for each positive charge and lower for each negative one, which can be 100% of them, and that isn't added. The few drawn atoms leave the zero of the shifts with a hole unsure by about 0.04 eV, or 8% of a shift of 0.5 eV. In five defects' cells, a cutoff of 600 eV or four k-points moved r²SCAN's shifts by at most 0.01 eV, or 2% of their mean size. Between gases, such shifts were within about 5% of those of PySCF with all electrons, though each metal had only two or three gases. No larger cell was tried, and no second code has repeated a film.", "lab_check": "Against hydroxyls' measured O 1s shifts in eight crystalline hydroxides and oxyhydroxides, r²SCAN's were 14% (0.16 eV) off on average, mostly too small, which passes our bar of 25%. LAK's and HSE06's were 12% off. In amorphous InGaZnO₄, ZnGa₂O₄ and ZnAl₂O₄, seven separations of O 1s from a metal's line, less the same in that metal's own oxide, were 92% (0.23 eV) off in r²SCAN, which misses that bar, though the sources themselves scatter by 0.1 to 0.3 eV. The shifts of metal–metal bonds in GaSe and InSe had the right sign and were 33% too small, but are too few for a test. No shift at a vacancy or a hydride was checked.", "series": "XPS shifts: oxygen vacancies in amorphous Ga–Zn oxide (Ga:Zn = 2:1)", "cell": {"name": "cell 1, site 96", "atoms_with_no_defect": "Ga48 Zn24 O96", "side_Å": 12.83, "film's_density_g/cm³": 5.08}, "charge": "0", "metals_about_the_vacant_site_in_the_perfect_film": "Ga2Zn", "atoms_within_4_Å_of_the_defect_or_described_below,_by_their_numbers_in_this_cell,_xyz_in_Å": "the vacant site: 0.00 0.00 0.00; Ga 12: -0.69 -0.42 1.20; Ga 17: -0.69 -0.65 -1.35; Zn 53: -0.13 2.33 0.47; O 141: -0.59 1.31 2.16; O 153: 0.88 -0.95 -2.44; O 76: -2.52 -0.82 1.05; O 79: 2.61 0.91 -0.80; O 103: -1.26 0.74 -2.50; O 158: 0.36 2.65 -1.34; O 102: -0.22 -1.93 2.29; O 128: 2.03 0.37 2.33; Ga 3: 2.54 -0.77 -1.62; O 121: -1.87 -2.11 -1.54; Ga 44: 2.88 1.31 0.97; O 123: 2.68 -2.21 -0.45; O 93: -1.98 2.91 -0.24; Ga 25: -1.67 2.52 -2.01; Ga 26: -2.78 -2.36 0.10; Zn 70: 0.42 0.72 -3.62; Ga 4: 2.09 2.50 -1.83; O 101: 2.34 3.06 1.01", "atoms": [{"line": "O 1s of atom 93", "is": "the most changed O within 4 Å", "neighbours_(and_how_many_O_each_metal_has)": "Ga at 1.81 Å (4 O), Ga at 1.84 Å (5 O), Zn at 2.06 Å (4 O)", "from_the_defect_Å": 3.53, "in_the_perfect_film": "Ga at 1.83 Å (4 O), Ga at 1.87 Å (5 O), Zn at 1.95 Å (4 O)", "moved_from_there_Å": 0.48, "initial-state_shift_in_r²SCAN_eV": -0.53, "of_which_the_change_from_the_perfect_film_eV": -0.55, "shift_with_the_hole_eV": {"r²SCAN": -0.49, "LAK": -0.48, "HSE06": -0.5}}, {"line": "Ga 2p of atom 12", "is": "a metal with a share of the trapped electrons", "neighbours": "O at 1.87, 1.92 and 1.98 Å; nearest metal Ga at 2.56 Å", "from_the_defect_Å": 1.45, "in_the_perfect_film": "O at 1.85, 1.85, 1.86 and 1.89 Å; nearest metal Zn at 2.94 Å", "moved_from_there_Å": 0.46, "s_electrons_gained_in_r²SCAN": 0.09, "initial-state_shift_in_r²SCAN_eV": 0.32, "of_which_the_change_from_the_perfect_film_eV": 0.12, "shift_with_the_hole_eV": {"r²SCAN": -0.15, "LAK": -0.11, "HSE06": -0.13}}, {"line": "Ga 2p of atom 17", "is": "a metal with a share of the trapped electrons", "neighbours": "O at 1.88, 1.89 and 1.93 Å; nearest metal Ga at 2.56 Å", "from_the_defect_Å": 1.65, "in_the_perfect_film": "O at 1.83, 1.86, 1.87 and 1.92 Å; nearest metal Zn at 2.77 Å", "moved_from_there_Å": 0.23, "s_electrons_gained_in_r²SCAN": 0.07, "initial-state_shift_in_r²SCAN_eV": 0.11, "of_which_the_change_from_the_perfect_film_eV": -0.02, "shift_with_the_hole_eV": {"r²SCAN": -0.39, "LAK": -0.38, "HSE06": -0.4}}], "other_atoms_within_4_Å": {"columns": "the atom (and its neighbours), its distance from the defect in Å, its initial-state shift in r²SCAN, and the change in that from the perfect film, in eV", "rows": ["Zn 53 (4 O) 2.38 0.52 0.21", "O 141 (Ga2Zn2, was Ga2Zn) 2.59 0.73 0.31", "O 153 (Ga2Zn2) 2.76 0.38 -0.25", "O 76 (Ga2Zn) 2.85 -0.31 -0.32", "O 79 (Ga3) 2.88 0.71 -0.01", "O 103 (Ga2Zn, was Ga2Zn2) 2.90 -0.19 -0.11", "O 158 (Ga2Zn, was Ga2Zn2) 2.99 -0.63 -0.21", "O 102 (Ga3) 3.00 0.34 -0.16", "O 128 (Ga2Zn) 3.11 0.30 0.05", "Ga 3 (4 O) 3.11 0.23 -0.14", "O 121 (Ga2Zn) 3.21 -0.23 -0.35", "Ga 44 (4 O) 3.31 0.39 -0.19", "O 123 (Ga3) 3.50 0.82 -0.09", "Ga 25 (5 O) 3.63 -0.22 -0.30", "Ga 26 (4 O) 3.65 -0.43 -0.21", "Zn 70 (5 O) 3.71 0.17 -0.10", "Ga 4 (4 O) 3.73 -0.04 -0.26", "O 101 (Ga3, was Ga2Zn) 3.98 0.45 -0.43"]}, "initial-state_shifts_in_r²SCAN_of_the_cell's_95_O": {"mean_change_from_the_perfect_film_of_the_12_within_4_Å_eV": -0.18, "greatest_eV": {"here": 1.24, "at_the_same_sites_in_the_perfect_film": 0.99}, "number_over_+0.8_eV": {"here": 3, "at_the_same_sites_in_the_perfect_film": 5}}, "mean_seconds_for_one_hole_on_16_vCPUs,_with_the_last_two_starting_from_r²SCAN's_orbitals": {"the start in PBEsol": 272, "r²SCAN": 368, "LAK": 431, "HSE06": 3042}, "run_times": ["r²SCAN ground state, with core levels and field gradients, in VASP, 2 runs (167 to 168 atoms): 550 to 808 s each on 16 vCPUs (AMD EPYC, Intel Xeon).", "single points with a core hole in r²SCAN, then LAK, then HSE06, in VASP, 3 runs (167 atoms): 3,074 to 4,651 s each on 16 vCPUs (AMD EPYC, Intel Xeon).", "LAK ground state, with core levels and field gradients, in VASP (167 atoms): 599 s on 16 vCPUs (AMD EPYC).", "HSE06 ground state, with core levels and field gradients, in VASP (167 atoms): 2,927 s on 16 vCPUs (Intel Xeon)."]}